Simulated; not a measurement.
{"formula": "Mg2GeSe4", "space_group": "Pnma", "property": "relaxed structure and ground state", "method": {"name": "r²SCAN0", "program": "dft", "in_general": "The crystal is relaxed with density functional theory in a plane-wave PAW code, using r²SCAN0, a hybrid of r²SCAN with a quarter of exact exchange, with spin. DFT starts from a learned potential's guess (PET-MAD or PET-OMat) where that lies near the starting structure, and from the starting structure too where the guess goes far. A few collinear magnetic orders are tried wherever a moment survives, and the relaxation keeps the starting symmetry unless such an order lowers it. All this is at 0 K, for perfectly ordered crystals, without zero-point energy, spin–orbit coupling, a Hubbard U or long-range dispersion forces. Here r²SCAN relaxes each crystal first and searches its magnetic orders. r²SCAN0 then relaxes it again on a coarser k-mesh, and its energy is corrected to the usual mesh by the change that r²SCAN shows between the two. In HSE06, where we tested it, that leaves an error of about 2 meV per atom in an insulator, and up to 20 in a metal. Where both functionals give a crystal no moments and a gap of over 0.15 eV, and r²SCAN shows that the coarser mesh displaces its structure, that is corrected in the same way.", "caveats": ["Here k is in the reciprocal axes of the conventional cell. r²SCAN0 is meant for wide gaps. In our tests, those that it put under 5 eV were 0.8 eV too wide on average."]}, "values": {"volume_Å3_per_atom": 23.71, "density_g_per_cm3": 4.37, "formation_energy_eV_per_atom": -1.065, "band_gap_eV": 3.43, "least_direct_gap_eV": 3.56, "magnetic_order": "none"}, "structure": {"cell": {"a": 13.446, "b": 7.821, "c": 6.314}, "sites": [["Mg", "4a", 0, 0, 0], ["Mg", "4c", 0.2311, 0.25, 0.4967], ["Ge", "4c", 0.4115, 0.25, 0.9108], ["Se", "4c", 0.0703, 0.25, 0.7472], ["Se", "4c", 0.4073, 0.25, 0.2773], ["Se", "8d", 0.1678, 0.5165, 0.2463]], "relaxed_in": "r²SCAN0", "starting_structure": "a calculated one from the Materials Project", "before_relaxation": {"space_group": "Pnma", "cell": {"a": 13.5, "b": 7.854, "c": 6.338}, "sites": [["Mg", "4a", 0, 0, 0], ["Mg", "4c", 0.2308, 0.25, 0.4973], ["Ge", "4c", 0.4114, 0.25, 0.9104], ["Se", "4c", 0.0708, 0.25, 0.7481], ["Se", "4c", 0.4071, 0.25, 0.2784], ["Se", "8d", 0.1681, 0.5156, 0.245]]}}, "notes_on_the_results": {"notes": ["Relaxed Mg₂GeSe₄: space group Pnma, 28 atoms in the primitive cell, 23.71 Å³ per atom, 4.37 g/cm³", "Neighbours: Mg1 has 6 Se (2 at 2.70, 2 at 2.71 and 2 at 2.74 Å) [MgSe₆ octahedron, angles 83 to 97°]. Mg2 has 6 Se at 2.68 to 2.77 Å [MgSe₆ octahedron, angles 82 to 98°]. Ge has 4 Se (1 at 2.31 and 3 at 2.36 Å) [GeSe₄ tetrahedron, angles 102 to 116°]. Se1 has 1 Ge at 2.36 Å and 3 Mg (1 at 2.68 and 2 at 2.70 Å). Se2 has 1 Ge at 2.31 Å and 3 Mg (2 at 2.71 and 1 at 2.74 Å). Se3 has 1 Ge at 2.36 Å and 3 Mg (1 at 2.74, 1 at 2.75 and 1 at 2.77 Å). The shortest Mg–Ge distance is 3.46 Å and Mg–Mg 3.91 Å.", "Formation energy: −1.065 eV per atom, from hcp Mg (space group P6_3/mmc), Ge (space group Fd-3m) and trigonal Se (space group P3_121).", "Magnetism: no moments.", "r²SCAN had relaxed the crystal to 24.02 Å³ per atom.", "Band gap (r²SCAN0): 3.43 eV, indirect, from Γ to a point near k = (0, 0, 0.33). The least direct gap is 3.56 eV, at a point near k = (0, 0, 0.3). On this structure r²SCAN's gap is 1.96 eV, and its least direct gap is 2.11 eV. Here k is in the reciprocal axes of the conventional cell. r²SCAN0 is meant for wide gaps. In our tests, those that it put under 5 eV were 0.8 eV too wide on average."]}, "run_times": {"this_calculation": ["The learned potential PET-MAD, first guess at the structure, which DFT may not use (28 atoms): 11 s on 4 vCPUs (Intel Xeon).", "r²SCAN single point, 2 runs (28 atoms): 11 s (8 k-points) and 48 s (18 k-points, spin-polarised) on 4 vCPUs (AMD EPYC).", "r²SCAN single point, 2 runs (28 atoms, 72 k-points): 17 s each on 16 vCPUs (Intel Xeon).", "r²SCAN relaxation (28 atoms, 18 k-points, 4 steps): 14 s on 16 vCPUs (Intel Xeon).", "r²SCAN0 relaxation (28 atoms, 8 k-points, 5 steps): 2.3 min on 16 vCPUs (AMD EPYC).", "r²SCAN single point with band energies, 2 runs (28 atoms, 18 k-points): 10 s (bands at 23 k-points) and 20 s (bands at 37 k-points) on 16 vCPUs (AMD EPYC).", "r²SCAN0 single point with band energies (28 atoms, 18 k-points, bands at 1 k-point): 46 s on 32 vCPUs (AMD EPYC).", "Together these used 87 vCPU-minutes."]}}